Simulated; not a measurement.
{"series": "On amorphous HfF₄, HL hands one L to one Hf atom, and leaves with one of the surface's halogen atoms", "what_changes": "the ligand L", "about": "These values are gathered from the members' own records, and the series may have further members that aren't given here. A pair of members is compared in the methods that have both. The methods disagree on it if two put it in opposite orders, each by more than any stated margin, and it's otherwise too close to tell if one is within that margin. Signs are counted likewise. A percentage is null where the mean size is within the margin. Agreement between methods doesn't show that they're right.", "quantities": [{"quantity": "the barrier from the lowest earlier minimum on the surface to the saddle, in eV"}, {"quantity": "the largest rise on the whole way from the reactants to the products, any desorption included, in eV", "methods_and_checks": ["A model of a step in thermal atomic layer etching. Materials and reagents are varied systematically, so this pair needn't be a known or workable etch. A star marks what is bound to the surface. Each gas is the one written molecule, though some would condense or form dimers, as those of Al and Ga do strongly. Plane-wave PAW DFT on slabs in the DFT code, with no zero-point terms. A learned potential proposed the structures, r²SCAN+rVV10 converged them, and any other method is a single point on those. This sort missed our check against the temperatures at which chlorosilanes begin to exchange Cl for F on fluoride powders, which tests only an order. Over 14 cases, the path's highest point over the free reagent in r²SCAN+rVV10 put 16 of 22 like pairs (73%) in the measured order, where the mark was 75% and chance gives 50%. No other reagent or sort of surface was tested. Si(CH₃)₄, which doesn't react, lay above SiCl₄ on 5 of the 5 fluorides that have both values, where the mark was 5 of 6. No single step's measured barrier was found. RPBE has no dispersion term, so can put a state that dispersion binds, as it does a large adsorbed molecule, far too high. The methods' agreement is therefore also counted without it. A search with twice the effort and another seed led DFT to a highest saddle or a product over 0.1 eV lower in 8 of 28 repeated cases (by up to 1.19 eV), and to another sort of outcome in 3. On bare oxides alone, it found a lower one in 4 of 7. "]}, {"quantity": "the saddle's energy from the gas, in eV", "methods_and_checks": ["A model of a step in thermal atomic layer etching. Materials and reagents are varied systematically, so this pair needn't be a known or workable etch. A star marks what is bound to the surface. Each gas is the one written molecule, though some would condense or form dimers, as those of Al and Ga do strongly. Plane-wave PAW DFT on slabs in the DFT code, with no zero-point terms. A learned potential proposed the structures, r²SCAN+rVV10 converged them, and any other method is a single point on those. This sort missed our check against the temperatures at which chlorosilanes begin to exchange Cl for F on fluoride powders, which tests only an order. Over 14 cases, the path's highest point over the free reagent in r²SCAN+rVV10 put 16 of 22 like pairs (73%) in the measured order, where the mark was 75% and chance gives 50%. No other reagent or sort of surface was tested. Si(CH₃)₄, which doesn't react, lay above SiCl₄ on 5 of the 5 fluorides that have both values, where the mark was 5 of 6. No single step's measured barrier was found. RPBE has no dispersion term, so can put a state that dispersion binds, as it does a large adsorbed molecule, far too high. The methods' agreement is therefore also counted without it. A search with twice the effort and another seed led DFT to a highest saddle or a product over 0.1 eV lower in 8 of 28 repeated cases (by up to 1.19 eV), and to another sort of outcome in 3. On bare oxides alone, it found a lower one in 4 of 7. "], "agreement": {"margin": 0.03, "all methods but RPBE": {"on_each_pair's_order": {"agree": 7, "disagree": 1, "too_close_to_tell": 2}}, "all methods": {"on_each_pair's_order": {"agree": 4, "disagree": 5, "too_close_to_tell": 1}}, "HSE06-D3(BJ) against r²SCAN+rVV10": {"on_each_pair's_order": {"agree": 7, "disagree": 0, "too_close_to_tell": 3}, "mean_difference": 0.136, "mean_absolute_difference_as_percent_of_the_mean_size": 30.5}, "rev-vdW-DF2 against r²SCAN+rVV10": {"on_each_pair's_order": {"agree": 8, "disagree": 1, "too_close_to_tell": 1}, "mean_difference": 0.214, "mean_absolute_difference_as_percent_of_the_mean_size": 48.0}, "ωB97M-V against r²SCAN+rVV10": {"on_each_pair's_order": {"agree": 10, "disagree": 0}, "mean_difference": 0.124, "mean_absolute_difference_as_percent_of_the_mean_size": 27.8}, "RPBE against r²SCAN+rVV10": {"on_each_pair's_order": {"agree": 5, "disagree": 5}, "mean_difference": 0.998, "mean_absolute_difference_as_percent_of_the_mean_size": 223.8}}}, {"quantity": "the adsorption energy, in eV", "methods_and_checks": ["A model of a step in thermal atomic layer etching. Materials and reagents are varied systematically, so this pair needn't be a known or workable etch. A star marks what is bound to the surface. Each gas is the one written molecule, though some would condense or form dimers, as those of Al and Ga do strongly. Plane-wave PAW DFT on slabs in the DFT code, with no zero-point terms. A learned potential proposed the structures, r²SCAN+rVV10 converged them, and any other method is a single point on those. This sort missed our check against the temperatures at which chlorosilanes begin to exchange Cl for F on fluoride powders, which tests only an order. Over 14 cases, the path's highest point over the free reagent in r²SCAN+rVV10 put 16 of 22 like pairs (73%) in the measured order, where the mark was 75% and chance gives 50%. No other reagent or sort of surface was tested. Si(CH₃)₄, which doesn't react, lay above SiCl₄ on 5 of the 5 fluorides that have both values, where the mark was 5 of 6. No single step's measured barrier was found. RPBE has no dispersion term, so can put a state that dispersion binds, as it does a large adsorbed molecule, far too high. The methods' agreement is therefore also counted without it. A search with twice the effort and another seed led DFT to a highest saddle or a product over 0.1 eV lower in 8 of 28 repeated cases (by up to 1.19 eV), and to another sort of outcome in 3. On bare oxides alone, it found a lower one in 4 of 7. "], "agreement": {"margin": 0.03, "all methods but RPBE": {"on_each_pair's_order": {"agree": 12, "disagree": 0, "too_close_to_tell": 3}}, "all methods": {"on_each_pair's_order": {"agree": 11, "disagree": 1, "too_close_to_tell": 3}}, "HSE06-D3(BJ) against r²SCAN+rVV10": {"on_each_pair's_order": {"agree": 12, "disagree": 0, "too_close_to_tell": 3}, "mean_difference": 0.125, "mean_absolute_difference_as_percent_of_the_mean_size": 11.4}, "rev-vdW-DF2 against r²SCAN+rVV10": {"on_each_pair's_order": {"agree": 13, "disagree": 0, "too_close_to_tell": 2}, "mean_difference": 0.248, "mean_absolute_difference_as_percent_of_the_mean_size": 22.7}, "ωB97M-V against r²SCAN+rVV10": {"on_each_pair's_order": {"agree": 13, "disagree": 0, "too_close_to_tell": 2}, "mean_difference": 0.0367, "mean_absolute_difference_as_percent_of_the_mean_size": 3.3}, "RPBE against r²SCAN+rVV10": {"on_each_pair's_order": {"agree": 12, "disagree": 1, "too_close_to_tell": 2}, "mean_difference": 1.04, "mean_absolute_difference_as_percent_of_the_mean_size": 94.8}}}, {"quantity": "the reaction energy, in eV", "methods_and_checks": ["A model of a step in thermal atomic layer etching. Materials and reagents are varied systematically, so this pair needn't be a known or workable etch. A star marks what is bound to the surface. Each gas is the one written molecule, though some would condense or form dimers, as those of Al and Ga do strongly. Plane-wave PAW DFT on slabs in the DFT code, with no zero-point terms. A learned potential proposed the structures, r²SCAN+rVV10 converged them, and any other method is a single point on those. This sort missed our check against the temperatures at which chlorosilanes begin to exchange Cl for F on fluoride powders, which tests only an order. Over 14 cases, the path's highest point over the free reagent in r²SCAN+rVV10 put 16 of 22 like pairs (73%) in the measured order, where the mark was 75% and chance gives 50%. No other reagent or sort of surface was tested. Si(CH₃)₄, which doesn't react, lay above SiCl₄ on 5 of the 5 fluorides that have both values, where the mark was 5 of 6. No single step's measured barrier was found. RPBE has no dispersion term, so can put a state that dispersion binds, as it does a large adsorbed molecule, far too high. The methods' agreement is therefore also counted without it. A search with twice the effort and another seed led DFT to a highest saddle or a product over 0.1 eV lower in 8 of 28 repeated cases (by up to 1.19 eV), and to another sort of outcome in 3. On bare oxides alone, it found a lower one in 4 of 7. "], "agreement": {"margin": 0.03, "all methods but RPBE": {"on_each_pair's_order": {"agree": 14, "disagree": 0, "too_close_to_tell": 1}}, "all methods": {"on_each_pair's_order": {"agree": 14, "disagree": 1}}, "HSE06-D3(BJ) against r²SCAN+rVV10": {"on_each_pair's_order": {"agree": 14, "disagree": 0, "too_close_to_tell": 1}, "mean_difference": -0.06, "mean_absolute_difference_as_percent_of_the_mean_size": 18.8}, "rev-vdW-DF2 against r²SCAN+rVV10": {"on_each_pair's_order": {"agree": 14, "disagree": 0, "too_close_to_tell": 1}, "mean_difference": 0.095, "mean_absolute_difference_as_percent_of_the_mean_size": 22.3}, "ωB97M-V against r²SCAN+rVV10": {"on_each_pair's_order": {"agree": 14, "disagree": 0, "too_close_to_tell": 1}, "mean_difference": -0.0317, "mean_absolute_difference_as_percent_of_the_mean_size": 7.4}, "RPBE against r²SCAN+rVV10": {"on_each_pair's_order": {"agree": 14, "disagree": 0, "too_close_to_tell": 1}, "mean_difference": 0.463, "mean_absolute_difference_as_percent_of_the_mean_size": 108.6}}}]}